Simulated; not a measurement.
{"material": "amorphous SiO₂/largely crystalline HfO₂ with an oxide layer of Ac, at 3.6×10¹⁴ cations/cm²", "family": "thinner and thicker dipole layers between amorphous silica and largely crystalline hafnia", "design": {"dopant": "Ac", "codopant": null, "share": 50, "cations": 4}, "added_cations_1e14_per_cm2": {"Ac": 3.63}, "method": "Learned potentials made this structure. NEP89 quenched the two films, and PET-MAD relaxed them, and then, with every mass set to 25 u, melted the middle of the stack at 5000 K, held it at 3200 K for 4.5 ps, cooled it to 1400 K in 9 ps and then to 100 K, and relaxed it. r²SCAN at 500 eV (PAW, Γ point, dipole correction) then relaxed it for up to 12 steps, towards 0.12 eV/Å. Atoms tagged 0 stayed where the potentials put them, and those tagged 2 moved as one body. The undoped stacks' and crystalline oxides' values were calculated beforehand in the DFT code, with the same PAW files. A threshold shift is the vacuum step of a blank, which is the same stack with a layer of HfO₂, less this stack's. The blank's layer has as many cations as this one. What HSE06 adds to the blank is taken from a blank with eight. No cell was tested for whether bonds still join the silica to the hafnia.", "check_against_measurements": "At this dose the method failed its check. With La, Al and Y, mean shifts from the blank were 0.165 V off, where predicting no shift gives 0.166, though the three came out in the measured order. From the stack with no layer, which wasn't the check's zero, they were 0.05 V off. The measured values were interpolated or scaled from other doses, and the other elements and quantities are unchecked at this one. No measured shift was compared for Ac.", "limits": "There is no silicon channel, gate metal or fixed charge, and the layer was put at the interface by hand. The potentials have no explicit long-range electrostatics. PET-MAD's energies favour large dipoles more than r²SCAN's do, so it probably exaggerates differences between layers. The slab's free faces can set its gap. The melt's height is fixed by an assumed volume for each oxide, which the added thickness mostly repeats.", "note": "This is one small glass. Its step scatters from glass to glass by 0.6 to 1.2 V, depending on the layer, so only the mean of many is a prediction. A state's shares are as the DFT code divides it among the atoms, and another division would give other shares.", "zero_of_the_shifts": "The blank only adds HfO₂ to HfO₂, which should shift nothing, yet its vacuum step lies 0.21 ± 0.05 V from that of the stack with no layer, for an unknown cause. So the zero of these shifts is unsure by about that much, and those from the blank were mostly more negative than the measured ones.", "threshold_shift_of_all_cells_V": {"mean": -0.321, "standard_error": 0.074, "cells": 128, "mean_from_the_stack_with_no_layer": -0.108}, "r2SCAN": {"vacuum_step_hafnia_less_silica_eV": -0.815, "slab_gap_eV": 3.984, "highest_filled_state_shares": {"Si": 0.0, "O": 0.94, "Hf": 0.05, "Ac": 0.0}, "lowest_empty_state_shares": {"Si": 0.01, "O": 0.46, "Hf": 0.5, "Ac": 0.02}, "threshold_shift_V": -0.366, "largest_force_left_eV_per_angstrom": 0.053, "dopants": {"Ac": {"effective_coordination_number": 6.01, "oxygen_bond_angstrom": 2.565, "share_of_its_oxygens_on_Si": 0.57, "share_of_its_oxygens_on_Hf": 0.61}}, "Si_O_Si_bridges": 40, "oxygens_on_one_Si": 16, "O_O_bonds": 0}, "structure_from_the_learned_potentials": {"cell_angstrom": [10.5, 10.5, 28.0], "elements": "Si Si O O O Si O Si Si O O Si O O Si O O O O O O Si O O Si Si Si Si O O O Si O O O O Si O Si O O O O O Si O O O Si O O Si O Si O O Si O O O Si O Si O O O O O Si O Si O O O O Hf O Hf O Hf O O Hf O Hf Hf O O Hf O O O Hf O Hf O Hf O O O Hf O Hf O Hf Hf O Hf O O O O O O O O O O O O Hf O O O O Hf Hf O O Hf O O O Hf Hf Hf O Hf O O Hf O O O O O O O O Ac Ac Ac Ac O", "tags": "0110110001000111101101101011110110011101111111001001001110100000110001002121111122221222211212122111112211122121112121212212121212222122211122111111111111", "positions_angstrom": [[5.265, 9.789, 6.065], [7.463, 5.828, 9.057], [2.172, 9.188, 16.236], [4.364, 3.748, 6.47], [8.526, 5.387, 10.207], [3.985, 5.46, 15.994], [2.082, 4.79, 7.12], [4.171, 7.804, 8.078], [0.012, 1.104, 6.792], [6.038, 8.724, 11.589], [4.382, 6.175, 7.797], [0.307, 8.926, 5.8], [2.952, 1.602, 7.275], [9.786, 2.074, 12.958], [10.244, 7.735, 10.883], [0.458, 4.364, 13.686], [5.908, 4.631, 12.492], [5.263, 8.869, 7.442], [6.772, 2.364, 13.511], [3.804, 7.096, 16.255], [6.665, 4.502, 8.59], [5.315, 7.675, 10.635], [1.805, 2.943, 8.988], [0.81, 10.486, 5.903], [0.042, 1.157, 14.035], [8.231, 9.89, 6.037], [1.481, 9.219, 12.68], [3.674, 8.69, 15.798], [0.137, 4.046, 17.096], [2.837, 10.072, 12.324], [0.596, 0.721, 8.29], [6.989, 3.414, 12.311], [0.471, 6.364, 10.352], [3.448, 6.298, 5.429], [4.139, 8.991, 5.139], [9.442, 7.36, 12.24], [2.988, 1.019, 11.483], [6.842, 2.902, 10.759], [2.056, 1.378, 8.608], [4.641, 6.586, 11.636], [9.303, 8.24, 9.643], [0.438, 10.221, 13.498], [6.462, 6.878, 9.788], [4.181, 2.618, 14.654], [10.118, 5.021, 10.068], [4.517, 1.429, 11.634], [1.498, 8.148, 5.009], [10.365, 4.466, 8.596], [9.938, 3.662, 12.644], [6.758, 9.815, 5.378], [2.825, 8.132, 7.22], [5.863, 3.424, 9.512], [8.307, 6.558, 7.889], [2.994, 7.885, 5.612], [4.138, 8.144, 9.642], [2.653, 0.676, 9.92], [4.519, 4.975, 11.646], [8.932, 0.849, 6.428], [0.819, 8.884, 11.234], [9.318, 9.075, 5.111], [3.603, 5.219, 6.69], [0.397, 2.699, 6.681], [4.455, 2.186, 7.076], [5.073, 0.924, 6.239], [4.653, 4.254, 10.212], [3.209, 4.572, 12.4], [5.297, 2.321, 8.475], [10.45, 8.149, 7.218], [1.056, 3.74, 7.79], [1.651, 7.922, 13.588], [9.045, 8.014, 8.048], [8.076, 9.159, 7.47], [2.083, 5.614, 22.931], [9.555, 1.047, 15.378], [9.079, 5.614, 22.928], [8.285, 9.91, 15.701], [9.829, 8.707, 16.297], [0.182, 8.777, 18.093], [4.386, 9.594, 17.007], [2.513, 3.384, 13.77], [9.072, 2.805, 22.987], [2.078, 0.364, 22.937], [0.33, 1.656, 22.565], [0.334, 0.402, 20.982], [5.959, 2.833, 15.44], [9.086, 9.493, 21.468], [9.084, 0.365, 22.939], [0.329, 3.128, 21.179], [3.831, 6.904, 22.564], [7.574, 3.856, 16.819], [1.027, 6.874, 18.021], [5.58, 8.054, 22.991], [7.316, 3.191, 18.758], [5.576, 0.363, 22.924], [2.659, 0.095, 17.788], [7.339, 0.397, 20.981], [2.082, 4.241, 21.46], [7.61, 9.173, 14.081], [8.384, 6.363, 15.091], [7.253, 9.21, 17.275], [3.795, 3.144, 18.623], [5.726, 9.21, 19.321], [9.076, 4.239, 21.462], [7.317, 5.65, 20.981], [7.43, 5.822, 16.708], [5.932, 0.345, 17.81], [7.561, 1.325, 18.446], [5.574, 4.244, 21.464], [2.083, 2.806, 22.988], [9.055, 4.072, 19.332], [2.081, 8.056, 22.989], [2.042, 2.039, 12.319], [2.34, 2.156, 17.373], [1.225, 1.978, 14.866], [7.335, 8.374, 21.179], [5.403, 2.53, 17.327], [5.576, 5.612, 22.942], [8.384, 4.217, 12.699], [3.819, 0.395, 20.976], [3.794, 4.879, 17.495], [5.582, 9.485, 21.46], [5.574, 2.804, 22.988], [2.116, 9.203, 19.12], [3.832, 8.37, 21.171], [9.14, 9.013, 19.296], [3.826, 1.654, 22.557], [0.237, 5.154, 18.755], [3.828, 3.118, 21.163], [5.546, 3.965, 19.39], [7.33, 6.903, 22.565], [0.334, 8.374, 21.169], [0.335, 5.651, 20.976], [7.324, 3.124, 21.169], [0.46, 2.129, 16.744], [0.334, 6.908, 22.559], [2.083, 9.492, 21.462], [3.835, 5.647, 20.98], [7.378, 8.025, 18.94], [2.714, 5.045, 15.096], [6.111, 6.711, 17.996], [7.326, 1.658, 22.56], [9.086, 8.054, 22.991], [5.524, 5.073, 15.525], [6.571, 0.81, 15.778], [2.028, 4.261, 19.314], [4.405, 8.909, 14.438], [10.435, 3.866, 11.136], [0.546, 0.341, 17.722], [4.166, 1.06, 18.696], [0.46, 6.586, 14.983], [3.766, 7.1, 18.875], [5.552, 0.016, 13.161], [7.35, 6.984, 13.019], [8.743, 6.524, 18.058]]}, "structure_after_r2SCAN": {"cell_angstrom": [10.5, 10.5, 28.0], "elements": "Si Si O O O Si O Si Si O O Si O O Si O O O O O O Si O O Si Si Si Si O O O Si O O O O Si O Si O O O O O Si O O O Si O O Si O Si O O Si O O O Si O Si O O O O O Si O Si O O O O Hf O Hf O Hf O O Hf O Hf Hf O O Hf O O O Hf O Hf O Hf O O O Hf O Hf O Hf Hf O Hf O O O O O O O O O O O O Hf O O O O Hf Hf O O Hf O O O Hf Hf Hf O Hf O O Hf O O O O O O O O Ac Ac Ac Ac O", "tags": "0110110001000111101101101011110110011101111111001001001110100000110001002121111122221222211212122111112211122121112121212212121212222122211122111111111111", "positions_angstrom": [[5.265, 9.789, 6.065], [7.466, 5.822, 9.059], [2.022, 8.844, 16.284], [4.364, 3.748, 6.47], [8.517, 5.385, 10.226], [3.853, 5.181, 16.008], [2.082, 4.79, 7.12], [4.171, 7.804, 8.078], [0.012, 1.104, 6.792], [6.008, 8.632, 11.605], [4.382, 6.175, 7.797], [0.307, 8.926, 5.8], [2.952, 1.602, 7.275], [9.721, 1.877, 12.921], [10.29, 7.649, 10.882], [0.405, 4.164, 13.636], [5.872, 4.528, 12.498], [5.263, 8.869, 7.442], [6.703, 2.234, 13.526], [3.688, 6.816, 16.257], [6.665, 4.502, 8.59], [5.273, 7.608, 10.644], [1.806, 2.941, 8.984], [0.81, 10.486, 5.903], [-0.025, 0.945, 13.993], [8.231, 9.89, 6.037], [1.548, 9.094, 12.624], [3.542, 8.414, 15.815], [-0.024, 3.642, 17.153], [2.881, 9.988, 12.28], [0.596, 0.721, 8.29], [6.926, 3.284, 12.326], [0.492, 6.253, 10.387], [3.448, 6.298, 5.429], [4.139, 8.991, 5.139], [9.526, 7.297, 12.269], [3.013, 0.944, 11.445], [6.829, 2.854, 10.744], [2.056, 1.378, 8.608], [4.608, 6.495, 11.623], [9.34, 8.18, 9.646], [0.452, 10.052, 13.414], [6.447, 6.849, 9.791], [4.088, 2.364, 14.619], [10.096, 4.945, 10.09], [4.527, 1.372, 11.638], [1.498, 8.148, 5.009], [10.365, 4.466, 8.596], [9.88, 3.468, 12.609], [6.758, 9.815, 5.378], [2.825, 8.132, 7.22], [5.866, 3.413, 9.516], [8.307, 6.558, 7.889], [2.994, 7.885, 5.612], [4.119, 8.117, 9.644], [2.688, 0.637, 9.872], [4.479, 4.883, 11.663], [8.932, 0.849, 6.428], [0.912, 8.768, 11.164], [9.318, 9.075, 5.111], [3.603, 5.219, 6.69], [0.397, 2.699, 6.681], [4.455, 2.186, 7.076], [5.073, 0.924, 6.239], [4.634, 4.214, 10.204], [3.194, 4.44, 12.435], [5.297, 2.321, 8.475], [10.45, 8.149, 7.218], [1.056, 3.74, 7.79], [1.746, 7.796, 13.52], [9.045, 8.014, 8.048], [8.076, 9.159, 7.47], [1.89, 5.16, 22.961], [9.491, 0.744, 15.327], [8.886, 5.16, 22.957], [8.172, 9.659, 15.732], [9.69, 8.408, 16.323], [0.041, 8.434, 18.123], [4.232, 9.312, 17.043], [2.447, 3.186, 13.744], [8.879, 2.35, 23.017], [1.885, -0.091, 22.967], [0.137, 1.201, 22.595], [0.141, -0.052, 21.011], [5.849, 2.594, 15.463], [8.892, 9.039, 21.497], [8.891, -0.089, 22.969], [0.136, 2.674, 21.209], [3.638, 6.449, 22.593], [7.41, 3.55, 16.814], [0.862, 6.524, 18.072], [5.388, 7.599, 23.02], [7.142, 2.893, 18.755], [5.383, -0.091, 22.953], [2.521, -0.252, 17.864], [7.146, -0.058, 21.011], [1.889, 3.787, 21.49], [7.537, 8.969, 14.1], [8.251, 6.116, 15.063], [7.109, 8.954, 17.302], [3.618, 2.806, 18.613], [5.536, 8.82, 19.35], [8.883, 3.785, 21.491], [7.124, 5.196, 21.011], [7.307, 5.528, 16.661], [5.774, 0.06, 17.818], [7.378, 1.023, 18.512], [5.381, 3.789, 21.494], [1.89, 2.352, 23.018], [8.878, 3.707, 19.373], [1.888, 7.602, 23.019], [1.993, 1.923, 12.234], [2.251, 1.789, 17.33], [1.136, 1.776, 14.826], [7.142, 7.92, 21.208], [5.227, 2.193, 17.315], [5.383, 5.157, 22.972], [8.341, 4.054, 12.69], [3.626, -0.06, 21.006], [3.638, 4.56, 17.491], [5.389, 9.031, 21.49], [5.38, 2.35, 23.018], [1.943, 8.834, 19.172], [3.639, 7.916, 21.2], [8.985, 8.621, 19.318], [3.633, 1.2, 22.587], [0.05, 4.794, 18.767], [3.635, 2.664, 21.192], [5.359, 3.591, 19.416], [7.137, 6.449, 22.595], [0.141, 7.92, 21.198], [0.142, 5.197, 21.006], [7.13, 2.67, 21.198], [0.375, 1.782, 16.728], [0.141, 6.453, 22.589], [1.89, 9.038, 21.492], [3.642, 5.193, 21.009], [7.198, 7.71, 18.91], [2.584, 4.797, 15.101], [5.966, 6.415, 17.936], [7.134, 1.203, 22.589], [8.893, 7.6, 23.021], [5.382, 4.781, 15.537], [6.484, 0.561, 15.797], [1.846, 3.855, 19.333], [4.296, 8.717, 14.486], [10.347, 3.721, 11.094], [0.412, 0.01, 17.746], [4.018, 0.744, 18.774], [0.41, 6.482, 14.856], [3.607, 6.737, 18.89], [5.462, -0.136, 13.228], [7.354, 6.816, 12.923], [8.581, 6.142, 18.079]]}, "run_times": ["melt and quench of 2 cells with the learned potential PET-MAD, 64 runs (154 atoms): 1,925 to 4,629 s each on 4 vCPUs (AMD EPYC, Intel Xeon).", "r²SCAN relaxation, 128 runs (154 atoms): 229 to 1,231 s each on 16 vCPUs (AMD EPYC, Intel Xeon).", "HSE06 single point, 4 runs (154 atoms): 626 to 1,275 s each on 16 vCPUs (AMD EPYC)."]}